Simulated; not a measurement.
{"formula": "FeBr2", "space_group": "P-3m1", "property": "relaxed structure and ground state", "method": {"name": "BLYP", "program": "dft", "in_general": "The crystal is relaxed with density functional theory in a plane-wave PAW code, using BLYP, a GGA functional, with spin. DFT starts from a learned potential's guess (PET-MAD or PET-OMat) where that lies near the starting structure, and from the starting structure too where the guess goes far. A few collinear magnetic orders are tried wherever a moment survives, and the relaxation keeps the starting symmetry unless such an order lowers it. All this is at 0 K, for perfectly ordered crystals, without zero-point energy, spin–orbit coupling, a Hubbard U or long-range dispersion forces.", "caveats": ["The ground state's runs didn't search the filling of the open d or f shell, so a state of lower energy, perhaps with a gap, may have been missed."]}, "caution": "Some of these results are doubtful; see the notes after them.", "structure": {"cell": {"a": 3.851, "c": 10.868}, "sites": [["Fe", "1a", 0, 0, 0], ["Br", "2d", "1/3", "2/3", 0.1377]], "relaxed_in": "BLYP", "starting_structure": "a measured one from the Crystallography Open Database", "before_relaxation": {"space_group": "P-3m1", "cell": {"a": 3.776, "c": 6.227}, "sites": [["Fe", "1a", 0, 0, 0], ["Br", "2d", "1/3", "2/3", 0.2381]]}}, "values": {"volume_Å3_per_atom": 46.52, "density_g_per_cm3": 2.57, "formation_energy_eV_per_atom": -0.493, "band_gap_eV": 0.0, "magnetic_order": "ferromagnetic", "net_spin_moment_μB_per_formula_unit": 4.0, "largest_atomic_spin_moment_μB": 3.49}, "measured": ["The calculation began from the structure of COD 8101148 (Zeitschrift für Kristallographie - New Crystal Structures 216, 510, 2001)."], "notes_on_the_results": {"notes": ["Relaxed FeBr₂: space group P-3m1, 3 atoms in the primitive cell, 46.52 Å³ per atom, 2.57 g/cm³", "Neighbours: Fe has 6 Br at 2.68 Å [FeBr₆ octahedron]. Br has 3 Fe at 2.68 Å. The shortest Fe–Fe distance is 3.85 Å.", "The strongest bonds, judged by their lengths, form layers.", "DFT ends in this structure both from the starting structure and from a learned potential's guess.", "Formation energy: −0.493 eV per atom, from ferromagnetic bcc Fe (space group Im-3m) and solid Br₂ (space group Cmce).", "Magnetism: undecided, since the lowest states are too close to rank with confidence. One has opposed spins and no net moment, and the results here are for another, which is ferromagnetic, with a net moment of 4.00 μB per formula unit (μ₀M = 0.334 T). The moments within atomic spheres, whose radii are about 0.4 of each atom's shortest bond and so grow with it, are Fe 3.49, Br 0.16 μB.", "This is the lowest state found from 16 collinear starts. On the structure relaxed from parallel spins, rougher runs with fewer k-points give the states these energies in meV per Fe, by the share of Fe–Fe pairs that are opposed: none at 3.85 Å and all at 10.87 Å, 0.0; none at 3.85 Å and half at 10.87 Å, 0.0; parallel, 0; 1/3 at 3.85 Å and none at 10.87 Å, +22. With each relaxed and with the full k-points, the best other state lies within 0.1 meV per Fe of it. The list leaves out further states, from +38 up.", "The Fe ions lie on a symmetry axis with their d level partly filled. Uniform strains that split it led to no clearly lower state, but no run started from a Jahn–Teller distortion that alternates from ion to ion. So BLYP could have missed a gap that needs such a distortion, or an order of the orbitals or charges.", "Band gap (BLYP): none, so it is a metal. The density of states at the Fermi level, averaged over about 0.1 eV, is 1.10 per eV per atom. Its spin polarisation is 100%, in favour of the minority spin. It is a half-metal: the majority spin has a gap of 3.56 eV, with the Fermi level 0.82 eV above the gap's lower edge."], "on_the_method": {"caveats": ["Its layers, chains or molecules are all but unbound in this functional, so its volume probably depends on where the relaxation stopped."]}}, "run_times": {"this_calculation": ["BLYP single point, 20 runs: from 1 s (3 atoms, 144 k-points, light settings) to 58 s (12 atoms, 64 k-points, spin-polarised, light settings) on 4 vCPUs, summing to 4.7 min.", "BLYP relaxation, unconverged (3 atoms, 576 k-points, spin-polarised, 30 steps): 2.2 min on 4 vCPUs (AMD EPYC).", "BLYP relaxation, 5 runs (3 atoms, spin-polarised): from 4 s (196 k-points, 2 steps) to 1.7 min (450 k-points, 28 steps) on 4 vCPUs (AMD EPYC), summing to 2.3 min.", "BLYP relaxation, 2 runs (spin-polarised): 14 s (3 atoms, 1,734 k-points, 3 steps) and 71 s (6 atoms, 867 k-points, 22 steps) on 16 vCPUs (AMD EPYC).", "BLYP single point with band energies, 2 runs (3 atoms, 1,734 k-points, spin-polarised): 19 s (bands at 206 k-points) and 40 s (bands at 8 k-points) on 4 vCPUs.", "Together these used 64 vCPU-minutes."]}}